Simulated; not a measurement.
{"formula": "Sn5TeSe4", "space_group": "C2/m", "property": "orbital make-up of the electronic states", "method": {"name": "r²SCAN+rVV10, with Löwdin's projections of the states", "program": "our DFT code", "known_error": "In our tests on 61 crystals, our DFT code and VASP agreed within 0.05 eV on a centre and 1 point on a share nine times in ten, but another choice of orbitals often changes a share by 10 to 60% of itself, and typically moves a centre by 0.1 eV, or by 0.3 for an early metal's d and 0.7 for a metal's p."}, "notes": ["Our DFT code projects the states on free atoms' orbitals, made orthogonal by Löwdin's method, and our own script averages over energy, so counts and shares are approximate.", "A shell's centre is the mean energy of the middle 80% of its filled states, over all its element's atoms, and its marks are the means around their 10% and 90% points. Its count includes its share of the bonds, so a formally empty shell has one too.", "Energies are from the Fermi level, and states are counted down to −17 eV. A shell may have gaps between its marks, so its centre is a mean and needn't be a level. Weight in a distant band can pull a mark far out, and the centre too.", "Densities of states are of both spins, and are converged to about 5%, except beside narrow peaks and in dips. Those at the Fermi level are averaged over about 0.1 eV, so beside a steep edge they take in its tail.", "The rest of the states lies in shells that aren't named, such as most elements' outer s, or in no orbital, as between the atoms.", "These states are calculated without spin–orbit coupling, which would split Se 4p, Sn 5p and Te 5p.", "The remaining notes are on the crystal's structure and ground state.", "The ground state's two gaps alone don't show whether spin–orbit coupling has inverted the bands."], "caution": "The crystal's structure or ground state is in some doubt; see the notes after the results.", "values": {"filled_shells": {"Sn 5s": {"electrons_per_atom": 1.9, "centre_eV": -6.5, "lower_mark_eV": -9.4, "upper_mark_eV": -1.3}, "Sn 5p": {"electrons_per_atom": 1.8, "centre_eV": null, "lower_mark_eV": null, "upper_mark_eV": -1.6}, "Te 5s": {"electrons_per_atom": 1.8, "centre_eV": -11.91, "lower_mark_eV": -12.4, "upper_mark_eV": -7.8}, "Te 5p": {"electrons_per_atom": 4.3, "centre_eV": -3.41, "lower_mark_eV": -7.2, "upper_mark_eV": -1.3}, "Se 4p": {"electrons_per_atom": 4.5, "centre_eV": -3.66, "lower_mark_eV": -7.1, "upper_mark_eV": -1.5}}, "states_at_the_fermi_level_per_eV_per_atom": 0.006, "mean_states_per_eV_per_atom_in_ranges_from_the_fermi_level": {"−1.5 to 0 eV": 0.33, "−0.3 to 0 eV": 0.019, "0 to 0.3 eV": 0.04, "0 to 1.5 eV": 0.42}, "shares_at_the_fermi_level_percent": {"Sn 5p": 55, "Se 4p": 14, "Sn 5s": 11, "Te 5p": 3, "Te 5s": 3, "the rest": 13}, "states_at_the_fermi_level_per_eV_per_atom_of_its_element": {"Sn 5s": 0.001, "Sn 5p": 0.006, "Te 5s": 0.002, "Te 5p": 0.002, "Se 4p": 0.002}}, "structure": {"cell": {"a": 14.183, "b": 4.281, "c": 10.487, "beta": 119.41}, "sites": [["Sn", "2a", 0, 0, 0], ["Sn", "4i", 0.2036, 0, 0.8088], ["Sn", "4i", 0.3947, 0, 0.6088], ["Te", "2c", 0, 0, 0.5], ["Se", "4i", 0.2032, 0, 0.2926], ["Se", "4i", 0.4067, 0, 0.1067]], "relaxed_in": "r²SCAN+rVV10", "starting_structure": "a calculated one from the Alexandria database"}, "ground_state": {"method": "r²SCAN+rVV10", "program": "our DFT code", "energy_above_hull_meV_per_atom": 40, "magnetic_order": "none"}, "notes_on_the_results": {"notes": ["Part of Sn 5p lies far down, among the s bands, which pull its lower mark down to −12.7 eV, and can pull its centre too, which comes out at −4.62 eV, so neither is given as a value.", "Within 1.5 eV of the Fermi level the density of states, per eV and atom and averaged over about 0.1 eV, is highest (0.74) at +1.20 eV. Within 1.5 eV of the Fermi level it is lowest (0.006) at the Fermi level.", "The remaining notes are on the crystal's structure and ground state.", "The ground state's bands, in r²SCAN+rVV10, touch or overlap only slightly, and that functional can close a real gap."]}, "run_times": {"this_property": ["Our DFT code, r²SCAN+rVV10 single point with density of states (10 atoms, 8×8×8 k-mesh, 17×17×17 k-mesh for the density of states): 2.5 min on 16 vCPUs (AMD EPYC)."]}}